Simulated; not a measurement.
{"formula": "Fe2CuZn", "space_group": "Cmm2", "property": "orbital make-up of the electronic states", "method": {"name": "r²SCAN, with Löwdin's projections of the states", "program": "our DFT code", "known_error": "In our tests on 61 crystals, our DFT code and VASP agreed within 0.05 eV on a centre and 1 point on a share nine times in ten, but another choice of orbitals often changes a share by 10 to 60% of itself, and typically moves a centre by 0.1 eV, or by 0.3 for an early metal's d and 0.7 for a metal's p."}, "notes": ["Our DFT code projects the states on free atoms' orbitals, made orthogonal by Löwdin's method, and our own script averages over energy, so counts and shares are approximate.", "A shell's centre is the mean energy of the middle 80% of its filled states, over all its element's atoms, and its marks are the means around their 10% and 90% points. Its count includes its share of the bonds, so a formally empty shell has one too.", "In our tests against measurement (in arXiv:1505.05245 and arXiv:2007.11150), r²SCAN put the d states of Zn and Cd 1.6 to 3.2 eV too high.", "Energies are from the Fermi level, and states are counted down to −12 eV, or −17 for Zn 3d. A shell may have gaps between its marks, so its centre is a mean and needn't be a level. Weight in a distant band can pull a mark far out, and the centre too.", "Densities of states are of both spins, and are converged to about 5%, except beside narrow peaks and in dips. Those at the Fermi level are averaged over about 0.1 eV, so beside a steep edge they take in its tail.", "The rest of the states lies in shells that aren't named, such as most elements' outer s, or in no orbital, as between the atoms. Most metals' empty p shells aren't projected on, so their neighbours' counts and shares take in part of that weight.", "The remaining notes are on the crystal's structure and ground state.", "r²SCAN puts the magnetic metals Cr, Fe and Co too low in energy beside many of their compounds, so one that has been made can seem unstable, most of all where that element is among its competing phases.", "r²SCAN can give a metal moments that are too large, or that the real one lacks, and can choose the wrong order."], "caution": "The crystal's structure or ground state is in some doubt; see the notes after the results.", "structure": {"cell": {"a": 3.108, "b": 3.941, "c": 7.954}, "sites": [["Fe", "2a", 0, 0, 0], ["Fe", "2b", 0, 0.5, 0.2437], ["Cu", "2a", 0, 0, 0.492], ["Zn", "2b", 0, 0.5, 0.7422]], "relaxed_in": "r²SCAN", "starting_structure": "a calculated one from the Alexandria database"}, "values": {"filled_shells": {"Fe 3d": {"electrons_per_atom": 6.8, "centre_eV": -2.69, "lower_mark_eV": -4.7, "upper_mark_eV": -0.9}, "Cu 3d": {"electrons_per_atom": 9.8, "centre_eV": -3.26, "lower_mark_eV": -4.5, "upper_mark_eV": -2.1}, "Zn 3d": {"electrons_per_atom": 10.0, "centre_eV": -7.83, "lower_mark_eV": -8.4, "upper_mark_eV": -7.1}}, "states_at_the_fermi_level_per_eV_per_atom": 0.39, "mean_states_per_eV_per_atom_in_ranges_from_the_fermi_level": {"−1.5 to 0 eV": 0.68, "−0.3 to 0 eV": 0.41, "0 to 0.3 eV": 0.45, "0 to 1.5 eV": 0.48}, "shares_at_the_fermi_level_percent": {"Fe 3d": 54, "Cu 3d": 7, "Zn 3d": 1, "the rest": 38}, "states_at_the_fermi_level_per_eV_per_atom_of_its_element": {"Fe 3d": 0.42, "Cu 3d": 0.1, "Zn 3d": 0.008}}, "ground_state": {"method": "r²SCAN", "program": "our DFT code", "energy_above_hull_meV_per_atom": 67, "magnetic_order": "antiferromagnetic", "kind_of_order_is_decided_in_this_method": false}, "notes_on_the_results": {"notes": ["Within 1.5 eV of the Fermi level the density of states, per eV and atom and averaged over about 0.1 eV, is highest (0.91) at the lower end of that range. Within 1.5 eV of the Fermi level it is lowest (0.38) at +0.05 eV.", "The remaining notes are on the crystal's structure and ground state.", "The magnetic order is undecided, since the lowest states are too close to rank with confidence."]}, "run_times": {"this_property": ["Our DFT code, r²SCAN single point with density of states (8 atoms, 588 k-points, 3,645-point k-mesh for the density of states, spin-polarised): 50 s on 16 vCPUs (AMD EPYC)."]}}